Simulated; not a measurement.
{"formula": "Nd2Te3", "space_group": "Pnma", "property": "relaxed structure and ground state", "method": {"name": "optB88-vdW", "program": "VASP 6.6.1", "in_general": "The crystal is relaxed with density functional theory in VASP, a plane-wave PAW code, using optB88-vdW, a nonlocal van der Waals functional, with spin. DFT starts from a learned potential's guess (PET-MAD or PET-OMat) where that lies near the starting structure, and from the starting structure too where the guess goes far. A few collinear magnetic orders are tried wherever a moment survives, and the relaxation keeps the starting symmetry unless such an order lowers it. All this is at 0 K, for perfectly ordered crystals, without zero-point energy, spin–orbit coupling or a Hubbard U. VASP gives the energies, forces and stresses, and our own optimiser moves the atoms and the cell, with the stress corrected for the finite cutoff.", "caveats": ["Holding 4f in the core can leave false steps in formation energy against La and Lu, which keep it in the valence. We haven't measured them in optB88-vdW. A frozen 4f shell overstates the lanthanides' contraction. In our r²SCAN tests against measured cells, insulators' volumes were typically 2% too large with Pr or Nd and 1 to 2% too small with Dy to Tm, against 0.5% too large with Y, La or Lu.", "Our PAW files hold the 4f electrons of Nd in the core, as those of a trivalent ion, so its 4f moments and levels are left out unless a method treats that shell by name."]}, "notes": ["Nd is calculated as trivalent, with its 4f electrons held in the core, so their moment and levels are left out.", "Holding 4f in the core can leave false steps in formation energy against La and Lu, which keep it in the valence. We haven't measured them in optB88-vdW. A frozen 4f shell overstates the lanthanides' contraction. In our r²SCAN tests against measured cells, insulators' volumes were typically 2% too large with Pr or Nd and 1 to 2% too small with Dy to Tm, against 0.5% too large with Y, La or Lu."], "values": {"volume_Å3_per_atom": 32.88, "density_g_per_cm3": 6.78, "formation_energy_eV_per_atom": -1.52, "band_gap_eV": 0.0, "magnetic_order_without_4f_moments": "none"}, "structure": {"cell": {"a": 12.36, "b": 4.428, "c": 12.017}, "sites": [["Nd", "4c", 0.017, 0.25, 0.1875], ["Nd", "4c", 0.1965, 0.25, 0.4976], ["Te", "4c", 0.1193, 0.25, 0.9425], ["Te", "4c", 0.2746, 0.25, 0.1986], ["Te", "4c", 0.4574, 0.25, 0.877]], "relaxed_in": "optB88-vdW", "starting_structure": "a measured one from the Crystallography Open Database", "before_relaxation": {"space_group": "Pnma", "cell": {"a": 12.186, "b": 4.387, "c": 11.869}, "sites": [["Nd", "4c", 0.0153, 0.25, 0.1876], ["Nd", "4c", 0.196, 0.25, 0.4993], ["Te", "4c", 0.1196, 0.25, 0.9431], ["Te", "4c", 0.274, 0.25, 0.2], ["Te", "4c", 0.4562, 0.25, 0.8764]]}}, "measured": ["Measured at 153 K: a = 12.186 Å, b = 4.387 Å and c = 11.869 Å (Ijjaali and Ibers, Acta Crystallographica C, 2002; COD 2012921). The relaxed volume is 3.6% larger. In the measured cell, the relaxed fractional coordinates put every atom within 0.03 Å of its measured place."], "notes_on_the_results": {"notes": ["Relaxed Nd₂Te₃: space group Pnma, 20 atoms in the primitive cell, 32.88 Å³ per atom, 6.78 g/cm³", "Neighbours: Nd1 has 7 Te (5 at 3.19, 1 at 3.21 and 1 at 3.29 Å). Nd2 has 8 Te (7 at 3.24 to 3.32 and 1 at 3.72 Å). Te1 has 5 Nd (2 at 3.19, 1 at 3.21 and 2 at 3.24 Å). Te2 has 5 Nd (4 at 3.19 to 3.30 and 1 at 3.72 Å). Te3 has 5 Nd (2 at 3.19, 2 at 3.26 and 1 at 3.32 Å).", "Formation energy: −1.520 eV per atom, from double hcp Nd (space group P6_3/mmc) and trigonal Te (space group P3_121).", "Magnetism: no moments. No lower state came from starting with parallel spins. Nd's 4f moment is left out, since its 4f electrons are held in the core.", "Band gap (optB88-vdW): none, or under 0.05 eV, as the valence and conduction bands touch or nearly do. They are at most 0.01 eV apart, and the search goes no further. The density of states at the Fermi level, averaged over about 0.1 eV, is 0.02 per eV per atom."]}, "run_times": {"this_calculation": ["The learned potential PET-OMat, first guess at the structure, which DFT may not use (20 atoms): 19 s on 4 vCPUs (Intel Xeon).", "VASP, optB88-vdW single point, 4 runs (20 atoms): from 48 s (8 k-points, spin-polarised, light settings) to 2.9 min (84 k-points) on 32 vCPUs, summing to 7.2 min.", "The learned potential PET-OMat, finite-difference Hessian to precondition DFT's relaxation (20 atoms): 9 s on 4 vCPUs (Intel Xeon).", "VASP, optB88-vdW relaxation (20 atoms, 32 k-points, 3 steps): 3.4 min on 32 vCPUs (Intel Xeon).", "VASP, optB88-vdW single point with band energies (20 atoms, 84 k-points, bands at 220 k-points): 13 min on 32 vCPUs (AMD EPYC).", "Together these used 13 vCPU-hours."]}}